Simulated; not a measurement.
{"formula": "InTa(PO4)2(SO4)", "space_group": "Cc", "property": "spin–orbit splittings at the band edges", "method": {"name": "r²SCAN with spin–orbit coupling", "program": "dft", "known_error": "In our tests on 11 semiconductors with no atom heavier than tellurium, r²SCAN's split-off energies were typically 5% under the measured ones (in Carrier and Wei, arXiv:cond-mat/0403409), while its gaps are usually too narrow, and its spin splittings have had only one test against measurement (Sakano et al., arXiv:1205.3005)."}, "notes": ["The bands, and so the gap, were made self-consistent with spin–orbit coupling, with no atom moved.", "Coordinates of k are in the reciprocal axes of the conventional cell.", "The remaining notes are on the crystal's structure and ground state.", "In a wide-gap oxide of Ti, V, Nb, Ta, Mo or W, the gap in r²SCAN is typically 0 to 15% below the measured edge of absorption, by our tests."], "caution": "The crystal's structure or ground state is in some doubt; see the notes after the results.", "values": {"r²SCAN_gap_without_the_coupling_eV": 3.92, "r²SCAN_gap_with_the_coupling_eV": 3.86, "valence_top_at": "near k = (0, 0.67, 0)", "conduction_bottom_at": "zone-boundary point k = (1, 0, 0)", "valence_spin_splitting_meV": 1, "conduction_spin_splitting_meV": 0, "conduction_spin_splitting_coefficient_α_eV_Å": "under 0.05"}, "structure": {"cell": {"a": 14.635, "b": 8.496, "c": 9.374, "beta": 121.42}, "sites": [["In", "4a", 0.0069, 0.2463, 0.0179], ["Ta", "4a", 0.2061, 0.2586, 0.6148], ["P", "4a", 0.1078, 0.4658, 0.8152], ["P", "4a", 0.4628, 0.3917, 0.8137], ["S", "4a", 0.2503, 0.0971, 0.3188], ["O", "4a", 0.0242, 0.4351, 0.1765], ["O", "4a", 0.0646, 0.3398, 0.8747], ["O", "4a", 0.0559, 0.1979, 0.4676], ["O", "4a", 0.1796, 0.2073, 0.1891], ["O", "4a", 0.1889, 0.4276, 0.4662], ["O", "4a", 0.1786, 0.3861, 0.7544], ["O", "4a", 0.2391, 0.1082, 0.4679], ["O", "4a", 0.2198, 0.0679, 0.7569], ["O", "4a", 0.3599, 0.122, 0.363], ["O", "4a", 0.3593, 0.2899, 0.7534], ["O", "4a", 0.4443, 0.4489, 0.3622], ["O", "4a", 0.4864, 0.4011, 0.6762]], "relaxed_in": "r²SCAN", "starting_structure": "a calculated one from the Materials Project"}, "ground_state": {"method": "r²SCAN", "program": "dft", "energy_above_hull_meV_per_atom": 40, "magnetic_order": "none"}, "notes_on_the_results": {"notes": ["Without the coupling, neither edge is a threefold level that lies clear of the other bands, so no split-off energy is given.", "Spins at the valence edge: the band's two branches lie 1.1 meV apart. The edge is a valley away from the k-points at which time reversal makes them meet, so it has no linear coefficient.", "Spins at the conduction edge: the band's two branches lie within 1 meV of each other. Near the zone-boundary point k = (1, 0, 0) they have no splitting that is linear in k, or one with a coefficient under 0.05 eV Å. The fit gives about 0.040, which is too small to be resolved here.", "The remaining notes are on the crystal's structure and ground state.", "The crystal's relaxation moved far from the starting structure."]}, "run_times": {"this_property": ["r²SCAN+SOC single point with band energies (34 atoms, 24 k-points, with a search for the band edges over many further k-points): 1.9 min on 16 vCPUs (AMD EPYC)."]}}